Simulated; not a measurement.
{"formula": "Nb2NiB3", "space_group": "Fmmm", "property": "Bader charges", "method": {"name": "r²SCAN, with Bader's analysis of the density", "program": "our DFT code", "known_error": "In our tests on over 100 crystals, our DFT code's and VASP's mean charges of an element differed by 0.01 e in the median, and by about 0.3 e at most, in perchlorates, where our DFT code's match a calculation with all the electrons."}, "notes": ["Sites are numbered by element in the order of the structure's list, and are given only where an element's atoms differ by 0.05 e or more.", "A Bader charge is not an oxidation state: in a salt it's usually smaller, and in an alloy it also counts how the atoms share the space.", "Our own script averages the atoms' charges, and gives any maximum of the density on a bond between two like atoms of a non-metal or metalloid to those atoms.", "Electrons between the atoms, as in an electride, count as an atom's unless the density has a maximum there."], "values": {"mean_charges_e": {"Nb": 1.52, "Ni": -0.86, "B": -0.72}, "charges_of_unlike_sites_e": {"B1": -0.66, "B2": -0.76}, "mean_basin_volumes_Å3": {"Nb": 11.8, "Ni": 11.7, "B": 8.9}}, "structure": {"cell": {"a": 6.556, "b": 6.677, "c": 11.324}, "sites": [["Nb", "8f", 0.25, 0.25, 0.25], ["Nb", "8h", 0, 0.2417, 0], ["Ni", "8i", 0, 0, 0.3325], ["B", "8i", 0, 0, 0.1577], ["B", "16n", 0.2366, 0, 0.0792]], "relaxed_in": "r²SCAN", "starting_structure": "a calculated one from the Alexandria database"}, "ground_state": {"method": "r²SCAN", "program": "our DFT code", "energy_above_hull_meV_per_atom": 59, "magnetic_order": "none"}, "run_times": {"this_property": ["Our DFT code, r²SCAN single point with Bader charges (12 atoms, 864 k-points): 21 s on 16 vCPUs (AMD EPYC)."]}}